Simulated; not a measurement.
{"formula": "Sr11In7", "space_group": "Fm-3m", "property": "dilute substitutional solute", "of": {"solute": "Sn"}, "method": {"name": "r²SCAN supercell, relaxed in a fixed cell and corrected for its strain", "program": "dft", "known_error": "In pure non-magnetic metals, plain r²SCAN missed 22 measured heats of solution by 0.13 eV on average and up to 0.5, 32 changes of volume by 0.6 Å³ and up to 3.8, with transition metals' the worst, and 18 bindings with a vacancy by 0.07 eV and up to 0.2, and all three heats at saturation were 0.3 to 0.7 eV too high; no compound was checked; no magnet was checked in this functional."}, "notes": ["An element's sites are numbered in the order in which the structure lists them."], "caution": "The crystal's structure or ground state is in some doubt; see the notes after the results.", "values": {"heat_of_solution_from_its_element_eV": null, "heat_of_solution_at_saturation_eV": null, "change_of_volume_Å3_per_solute_atom": null}, "structure": {"cell": {"a": 17.815}, "sites": [["Sr", "4a", 0, 0, 0], ["Sr", "4b", 0.5, 0.5, 0.5], ["Sr", "32f", 0.3705, 0.3705, 0.3705], ["Sr", "48h", 0, 0.1677, 0.1677], ["In", "24e", 0.2813, 0, 0], ["In", "32f", 0.19, 0.19, 0.19]], "relaxed_in": "r²SCAN", "starting_structure": "a calculated one from the Materials Project"}, "ground_state": {"method": "r²SCAN", "program": "dft", "energy_above_hull_meV_per_atom": 11, "magnetic_order": "antiferromagnetic"}, "notes_on_the_results": {"notes": ["One atom of Sn took the place of one of In or Sr in an antiferromagnetic supercell of 72 atoms that repeats every 12.6 Å, and the atoms were relaxed in the fixed cell. Each of eight unlike sites was calculated.", "With the Sn on Sr4, a check fails. Of the 55 atoms over 6.0 Å away, it moves 4 by more than the 0.5 Å that is allowed. The largest such move is Sr's 3.94 Å, so the supercell may be too small for it, or the crystal unstable. So the numbers below are only as calculated, and none counts as a value.", "Its heat of solution on In1 is −1.77 eV, counted from grey Sn (space group Fd-3m), so dissolving it gives off heat. That is for the growth of the host that favours the solute most, with a chemical potential, counted from the element at 0 K, of −0.97 eV for In, in equilibrium with solid Sr₃In₂ (structure by analogy) and solid Sr₂₈In₁₁ from the Materials Project. The heat would be −1.75 eV on In1, −1.75 eV on Sr1, −1.25 eV on In2, −0.89 eV on Sr4, 0.01 eV on Sr2, 0.44 eV on Sr4 and 1.00 eV on Sr3, in the growth that favours each. At saturation the heat on In1 is 0.17 eV, with chemical potentials, counted from the elements at 0 K, of −1.94 eV for Sn and −0.97 eV for In, in equilibrium with solid Sr₃In₂ (structure by analogy), solid Sr₂₈In₁₁ from the Materials Project and solid Sr₂Sn from the Materials Project. That heat depends on how stable solid Sr₃In₂ really is, for which only a predicted structure was used. The higher the heat at saturation, the less dissolves. r²SCAN puts grey tin about 0.1 eV too low beside the metal, which raises a heat that is counted from it.", "With the Sn on In1, relaxing moves the nearest atoms: 9 Sr by 0.04 Å inwards on average. The Sn ends 0.06 Å off the site, and as nearest neighbours has 9 Sr at 3.56 to 3.82 Å. By the cell's stress and the host's bulk modulus, each atom of Sn would shrink the crystal by 7.4 Å³, or 19% of a mean atom's volume. The Sn itself has next to no moment. The cell has a net moment of 1.08 μB.", "On In1 the Sn would change the volume by −7.4 Å³, has next to no moment, and has 9 Sr at 3.57 to 3.85 Å. On Sr1 it would change the volume by −47.6 Å³, has next to no moment, and has 12 Sr at 3.88 to 4.08 Å and 6 In at 5.14 to 5.18 Å. On In2 it would change the volume by −1.5 Å³, has next to no moment, and has 3 In at 3.02 Å and 6 Sr at 3.44 to 3.57 Å.", "No site between the atoms was calculated. Each cell was relaxed again after the Sn had been pushed 0.3 Å off its place, so that no symmetry could hold it. That lowered the cell's energy by 0.02 eV for the lone Sn on Sr2 and 0.04 eV for the lone Sn on Sr4, and the results above are for those forms. A lower form may still have been missed. Zero-point motion and the entropy of vibrations are left out.", "The remaining notes are on the crystal's structure and ground state.", "DFT often gives a metal weak moments that the real one lacks, so this one's may not be real."]}, "run_times": {"this_property": ["Choice of a supercell: 2 s on 16 vCPUs (AMD EPYC).", "r²SCAN single point, 11 runs (72 atoms, 64 k-points, spin-polarised): 2.5 min to 1.9 h each on 16 vCPUs, summing to 4.4 h.", "r²SCAN single point, 3 runs (72 atoms, 64 k-points, spin-polarised): 22 to 45 min each on 32 vCPUs, summing to 92 min.", "r²SCAN relaxation in a fixed cell, 27 runs (72 atoms, 8 k-points, spin-polarised): from 65 s (4 steps) to 82 min (30 steps) on 16 vCPUs, summing to 7.3 h.", "Together these used 235 vCPU-hours.", "Its runs, timed or not, include those on the perfect crystal, but not any shared ones behind its elements' energies and its competing phases."]}}